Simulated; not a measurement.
{"formula": "Pd4Zn2GaSn", "space_group": "P4/mmm", "property": "relaxed structure and formation energy", "method": {"name": "r²SCAN", "program": "dft", "known_error": "On alloys and other crystals with few anions or none in our tests, it missed measured formation enthalpies by 0.05 eV per atom and volumes by 1.5% on average. Its competing phases and elements may have used any of our builds. Put on one zero, their energies agreed within 0.13 meV per atom in nine of ten, but about one magnetic run in fifty ended in another state."}, "notes": ["The values with spin–orbit coupling rest on a further run, with no atom moved. All the others leave it out.", "The hull is built from a list of measured and predicted phases of these elements, in the same method. Most of those were relaxed by a learned potential and then loosely by DFT, which in a few left the potential's cell as it was.", "In our tests the cohesive energies of 22 transition metals missed by 0.4 eV per atom on average, and a compound carries its elements' errors in proportion.", "The states at the Fermi level are averaged over about 0.1 eV.", "A label such as Zn1 counts that element's sites, in the structure's order.", "Our list of phases has no other structure of this formula, so none was compared.", "r²SCAN puts grey tin, the reference for Sn, about 0.1 eV per atom too far below white tin, the metal (against the real difference in Mehl et al., arXiv:2010.07168). So a metal's formation energy can be about 0.1 eV too high for each Sn atom, as our fit to measured intermetallics also finds, with a wide scatter. That changes its energy above the hull only where elemental Sn is a competing phase."], "values": {"formation_energy_eV_per_atom": -0.53, "energy_above_hull_meV_per_atom": 57, "cohesive_energy_eV_per_atom": 3.71, "band_gap_eV": 0.0, "states_at_fermi_level_per_eV_per_atom": 0.37, "unenhanced_sommerfeld_coefficient_mJ_per_K2_per_mol_of_atoms": 0.87, "density_g_per_cm3": 10.27, "volume_Å3_per_atom": 15.06, "magnetic_order": "none", "formation_energy_with_spin_orbit_eV_per_atom": -0.526, "band_gap_with_spin_orbit_eV": 0.0, "states_at_fermi_level_with_spin_orbit_per_eV_per_atom": 0.37, "dimensions_of_bonding": 3, "is_polar": false, "nearest_neighbours_Å": {"Pd–Ga": 2.64, "Pd–Zn": 2.64, "Pd–Sn": 2.76}, "neighbours": {"Pd": "4 Zn (2 at 2.64 and 2 at 2.76 Å), 2 Ga at 2.64 Å, 2 Sn at 2.76 Å and 5 Pd (4 at 3.03 and 1 at 3.07 Å)", "Zn1": "8 Pd at 2.76 Å and 4 Sn at 3.03 Å", "Zn2": "8 Pd at 2.64 Å and 4 Ga at 3.03 Å", "Ga": "8 Pd at 2.64 Å and 4 Zn at 3.03 Å", "Sn": "8 Pd at 2.76 Å and 4 Zn at 3.03 Å"}, "lowest_mixture_of_other_formulas": [{"formula": "PdZn", "space_group": "P4/mmm", "share_of_atoms": 0.5, "formation_energy_eV_per_atom": -0.596, "structure_is_from": "the Materials Project"}, {"formula": "PdGa", "space_group": "P2_13", "share_of_atoms": 0.25, "formation_energy_eV_per_atom": -0.656, "structure_is_from": "the Materials Project"}, {"formula": "PdSn", "space_group": "Pnma", "share_of_atoms": 0.25, "formation_energy_eV_per_atom": -0.503, "structure_is_from": "the Materials Project"}], "energy_above_that_mixture_meV_per_atom": 57}, "structure": {"cell": {"a": 4.286, "c": 6.559}, "sites": [["Pd", "4i", 0, 0.5, 0.2659], ["Zn", "1a", 0, 0, 0], ["Zn", "1d", 0.5, 0.5, 0.5], ["Ga", "1b", 0, 0, 0.5], ["Sn", "1c", 0.5, 0.5, 0]], "relaxed_in": "r²SCAN", "before_relaxation": {"source": "a calculated one from the Open Quantum Materials Database", "space_group": "P4/mmm", "cell": {"a": 4.434, "c": 6.352}, "sites": [["Pd", "4i", 0, 0.5, 0.2616], ["Zn", "1a", 0, 0, 0], ["Zn", "1d", 0.5, 0.5, 0.5], ["Ga", "1b", 0, 0, 0.5], ["Sn", "1c", 0.5, 0.5, 0]]}}, "notes_on_the_results": {"notes": ["DFT reaches this structure both by itself and after a learned potential has taken the relaxation's first steps. No distortion of lower symmetry was looked for, except any that an order of spins or orbitals brings, so the crystal may be unstable against one.", "The formation energy is relative to fcc Pd (ferromagnetic in r²SCAN, unlike the real metal; the moments lower that metal by about 10 meV per Pd atom), hcp Zn, α-Ga and grey Sn.", "No lower state came from starting with parallel spins."]}, "run_times": {"relaxation_and_ground_state": ["The learned potential PET-MAD, first guess at the structure, which DFT may not use (8 atoms): 13 s on 4 vCPUs (AMD EPYC).", "r²SCAN single point, 6 runs (8 atoms): from 6 s (72 k-points, spin-polarised) to 21 s (720 k-points) on 4 vCPUs (Intel Xeon), summing to 60 s.", "r²SCAN relaxation, 3 runs (8 atoms): from 7 s (108 k-points, 4 steps) to 23 s (300 k-points, 7 steps) on 4 vCPUs (Intel Xeon), summing to 52 s.", "r²SCAN relaxation (8 atoms, 720 k-points, 7 steps): 34 s on 16 vCPUs (Intel Xeon).", "r²SCAN single point with band energies (8 atoms, 384 k-points, bands at 186 k-points): 19 s on 4 vCPUs (Intel Xeon).", "r²SCAN single point with density of states (8 atoms, 245 k-points, 1,960-point k-mesh for the density of states): 13 s on 4 vCPUs (Intel Xeon).", "r²SCAN+SOC single point with density of states (8 atoms, 245 k-points, 1,960-point k-mesh for the density of states): 27 s on 16 vCPUs (Intel Xeon).", "Together these used 27 vCPU-minutes."]}}